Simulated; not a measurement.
{"formula": "Ti3Pt4Bi2Sb2", "space_group": "I-42m", "property": "relaxed structure and formation energy", "method": {"name": "r²SCAN", "program": "dft", "known_error": "On compounds other than oxides and halides in our tests, it missed measured formation enthalpies by 0.06 eV per atom and volumes by 1.6% on average. Its competing phases and elements may have used one too. Put on one zero, their energies agreed within 0.13 meV per atom in nine of ten, but about one magnetic run in fifty ended in another state."}, "notes": ["A learned potential took the relaxation's first steps, and DFT finished it. No distortion of lower symmetry was looked for, except any that an order of spins or orbitals brings, so the crystal may be unstable against one.", "The values with spin–orbit coupling rest on a further run, with no atom moved. All the others leave it out. In our tests on four compounds of Pb, formation energies lay 0.12 eV per atom below measured enthalpies on average without the coupling, and 0.03 below with it.", "The hull is built from a list of measured and predicted phases of these elements, in the same method. Most of those were relaxed by a learned potential and then loosely by DFT, which in a few left the potential's cell as it was.", "In our tests the cohesive energies of 22 transition metals missed by 0.4 eV per atom on average, and a compound carries its elements' errors in proportion.", "Without spin–orbit coupling, which lowers free atoms of Tl, Pb, Bi and Po, the cohesive energy is too high.", "A label such as Ti1 counts that element's sites, in the structure's order.", "Our list of phases has no other structure of this formula, so none was compared."], "caution": "Some of these results are doubtful; see the notes after them.", "values": {"formation_energy_eV_per_atom": -0.744, "energy_above_hull_meV_per_atom": 16, "cohesive_energy_eV_per_atom": 4.96, "band_gap_eV": 0.7, "gap_is_direct": false, "least_direct_gap_eV": 1.12, "density_g_per_cm3": 10.83, "volume_Å3_per_atom": 22.1, "magnetic_order": "none", "formation_energy_with_spin_orbit_eV_per_atom": -0.705, "band_gap_with_spin_orbit_eV": 0.66, "least_direct_gap_with_spin_orbit_eV": 1.04, "dimensions_of_bonding": 3, "is_polar": false, "nearest_neighbours_Å": {"Pt–Sb": 2.63, "Ti–Pt": 2.64, "Pt–Bi": 2.79}, "neighbours": {"Ti1": "4 Pt at 2.64 Å, 4 Bi at 3.13 Å and 2 Sb at 3.34 Å", "Ti2": "4 Pt at 2.64 Å, 2 Bi at 3.10 Å and 4 Sb at 3.14 Å", "Pt": "2 Sb at 2.63 and 2.67 Å, 3 Ti at 2.64 Å and 2 Bi at 2.79 Å", "Bi": "4 Pt at 2.79 Å and 4 Ti (2 at 3.10 and 2 at 3.13 Å)", "Sb": "4 Pt (2 at 2.63 and 2 at 2.67 Å) and 5 Ti (4 at 3.14 and 1 at 3.34 Å)"}, "lowest_mixture_of_other_formulas": [{"formula": "Ti3Pt4Sb4", "space_group": "I-42m", "share_of_atoms": 0.5, "formation_energy_eV_per_atom": -0.875, "structure_is_from": "OQMD"}, {"formula": "Ti3Pt5", "space_group": "Ibam", "share_of_atoms": 0.182, "formation_energy_eV_per_atom": -1.021, "structure_is_from": "the Materials Project"}, {"formula": "Bi", "share_of_atoms": 0.182}, {"formula": "TiPt", "space_group": "P2_1/m", "share_of_atoms": 0.136, "formation_energy_eV_per_atom": -1.005, "structure_is_by_analogy": true}], "energy_above_that_mixture_meV_per_atom": 16}, "structure": {"cell": {"a": 6.258, "c": 12.417}, "sites": [["Ti", "2a", 0, 0, 0], ["Ti", "4d", 0, 0.5, 0.25], ["Pt", "8i", 0.2304, 0.2304, 0.1356], ["Bi", "4c", 0, 0.5, 0], ["Sb", "4e", 0, 0, 0.2688]], "relaxed_in": "r²SCAN", "before_relaxation": {"source": "a calculated one from the Open Quantum Materials Database", "space_group": "I-42m", "cell": {"a": 6.28, "c": 12.528}, "sites": [["Ti", "2a", 0, 0, 0], ["Ti", "4d", 0, 0.5, 0.25], ["Pt", "8i", 0.2302, 0.2302, 0.1355], ["Bi", "4c", 0, 0.5, 0], ["Sb", "4e", 0, 0, 0.2689]]}}, "notes_on_the_results": {"notes": ["With a gap as narrow as this crystal's, r²SCAN can put the wrong valley lowest, as it does in Ge.", "The formation energy is relative to ω-Ti (lower in r²SCAN than its usual form), fcc Pt, rhombohedral Bi and rhombohedral Sb.", "No moments survive from a start with parallel spins.", "The band gap is indirect, from the zone-boundary point k = (0.5, 0.5, 0.5) to the zone-boundary point k = (0, 0, 1). The least direct gap lies at the zone-boundary point k = (0.5, 0.5, 0). Here k is in the reciprocal axes of the conventional cell.", "Without spin–orbit coupling, a narrow gap in r²SCAN of a compound of Sb, Te, Hg or Tl can be too wide as well as too narrow."]}, "run_times": {"relaxation_and_ground_state": ["The learned potential PET-MAD, first guess at the structure, which DFT may not use (11 atoms): 10 s on 4 vCPUs (AMD EPYC).", "r²SCAN single point, 4 runs (11 atoms): from 13 s (75 k-points) to 23 s (6×6×6 k-mesh) on 4 vCPUs (AMD EPYC), summing to 75 s.", "r²SCAN relaxation (11 atoms, 75 k-points, 6 steps): 27 s on 4 vCPUs (AMD EPYC).", "r²SCAN single point with band energies, 2 runs (11 atoms, 5×5×5 k-mesh): 25 s (bands at 22 k-points) and 39 s (bands at 63 k-points) on 4 vCPUs (AMD EPYC).", "r²SCAN+SOC single point with band energies (11 atoms, 75 k-points, bands at 8 k-points): 24 s on 16 vCPUs (AMD EPYC).", "Together these used 18 vCPU-minutes."]}}